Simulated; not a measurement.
{"formula": "ZnIn2SeS3", "space_group": "P1", "property": "Raman spectrum", "method": {"name": "harmonic modes at Γ, from force constants by displacements in r²SCAN+rVV10, and Born charges and Raman tensors by perturbation theory in r²SCAN, with Placzek's formula for a powder's areas at 532 nm and 300 K, off resonance", "program": "The DFT code, with our own scripts for the modes, their symmetries and their areas", "known_error": "In our tests on 40 insulators, half of 110 measured Raman lines were met within 1.4%, and nine in ten within 7%; the line of largest area was the one that is measured strongest in 8 of 10 crystals (whose spectra we took from memory), and no efficiency was set against a measured one."}, "notes": ["Strongest means of largest area. Widths aren't calculated, and a narrow line may stand taller.", "Only a few kinds of bond are examined in naming a mode's motion, so it may also stretch others.", "Stability away from Γ wasn't calculated.", "The remaining notes are on the crystal's structure and ground state.", "The gap in r²SCAN+rVV10 is typically 20 to 30% too narrow, by our tests."], "caution": "Some of these results are doubtful; see the notes after them.", "structure": {"cell": {"a": 5.517, "b": 5.527, "c": 6.79, "alpha": 113.39, "beta": 113.33, "gamma": 90.5}, "sites": [["Zn", "1a", 0, 0, 0], ["In", "1a", 0.5049, 0.492, 0.9967], ["In", "1a", 0.7464, 0.2371, 0.4915], ["Se", "1a", 0.1351, 0.6498, 0.7246], ["S", "1a", 0.3532, 0.3751, 0.2514], ["S", "1a", 0.6205, 0.0905, 0.744], ["S", "1a", 0.9047, 0.8644, 0.2512]], "relaxed_in": "r²SCAN+rVV10", "starting_structure": "a calculated one from the Open Quantum Materials Database"}, "values": {"lines_allowed_by_symmetry": 18, "strongest_line_cm-1": 182, "strongest_line_percent_of_area": 33, "strongest_line_efficiency_1e-9_per_cm_per_sr": 1500, "total_efficiency_1e-9_per_cm_per_sr": 4500, "lines": [{"frequency_cm-1": 76, "symmetry": "A", "area_percent_of_strongest": 4, "kinetic_energy_and_motion": "In 56%, Se 19%"}, {"frequency_cm-1": 80, "symmetry": "A", "area_percent_of_strongest": 3, "kinetic_energy_and_motion": "In 67%, S 16%"}, {"frequency_cm-1": 87, "symmetry": "A", "area_percent_of_strongest": 7, "kinetic_energy_and_motion": "In 44%, Zn 35%"}, {"frequency_cm-1": 97, "symmetry": "A", "area_percent_of_strongest": 11, "kinetic_energy_and_motion": "In 32%, Zn 31%, Se 27%"}, {"frequency_cm-1": 109, "symmetry": "A", "area_percent_of_strongest": 12, "kinetic_energy_and_motion": "Zn 43%, S 29%, In 27%"}, {"frequency_cm-1": 122, "symmetry": "A", "area_percent_of_strongest": 16, "kinetic_energy_and_motion": "In 59%, S 28%"}, {"frequency_cm-1": 182, "symmetry": "A", "area_percent_of_strongest": 100, "kinetic_energy_and_motion": "Se 38%, S 28%, Zn 23%"}, {"frequency_cm-1": 201, "symmetry": "A", "area_percent_of_strongest": 47, "kinetic_energy_and_motion": "Se 58%, Zn 17%"}, {"frequency_cm-1": 213, "symmetry": "A", "area_percent_of_strongest": 10, "kinetic_energy_and_motion": "Se 66%, In 27%"}, {"frequency_cm-1": 226, "symmetry": "A", "area_percent_of_strongest": 17, "kinetic_energy_and_motion": "S 57%, In 24%"}, {"frequency_cm-1": 240, "symmetry": "A", "area_percent_of_strongest": 10, "kinetic_energy_and_motion": "S 57%, Zn 25%, In 15%; stretches Zn–S"}, {"frequency_cm-1": 251, "symmetry": "A", "area_percent_of_strongest": 12, "kinetic_energy_and_motion": "S 53%, Zn 27%, In 18%"}, {"frequency_cm-1": 286, "symmetry": "A", "area_percent_of_strongest": 5, "kinetic_energy_and_motion": "S 77%, In 17%"}, {"frequency_cm-1": 295, "symmetry": "A", "area_percent_of_strongest": 19, "kinetic_energy_and_motion": "S 89%"}, {"frequency_cm-1": 308, "symmetry": "A", "area_percent_of_strongest": 8, "kinetic_energy_and_motion": "S 88%"}, {"frequency_cm-1": 315, "symmetry": "A", "area_percent_of_strongest": 10, "kinetic_energy_and_motion": "S 88%"}, {"frequency_cm-1": 322, "symmetry": "A", "area_percent_of_strongest": 7, "kinetic_energy_and_motion": "S 91%"}, {"frequency_cm-1": 325, "symmetry": "A", "area_percent_of_strongest": 3, "kinetic_energy_and_motion": "S 90%"}], "optical_modes_by_where_symmetry_allows_them": {"Raman and infrared": "18A"}, "mean_electronic_permittivity": 5.92}, "ground_state": {"method": "r²SCAN+rVV10", "program": "dft", "energy_above_hull_meV_per_atom": 25, "magnetic_order": "none"}, "notes_on_the_results": {"notes": ["In the vibration at 182 cm⁻¹, with the largest move of an atom taken as 0.1 Å, the first-order changes of length include −0.01 to +0.02 Å for Zn–S (2.34 Å long), +0.15 Å for Zn–Se (2.46 Å long), +0.01 to +0.02 Å for In–S (2.47 to 2.48 Å long) and +0.03 to +0.08 Å for In–Se (2.58 Å long).", "For the three strongest lines, the sites with at least 15% of the kinetic energy are: Se (38%) and Zn (23%) in the A line at 182 cm⁻¹; Se (58%) and Zn (17%) in the A line at 201 cm⁻¹; S2 (58%) and S3 (16%) in the A line at 295 cm⁻¹. An element's sites are numbered in the structure's order.", "With a least direct gap of only 1.81 eV in r²SCAN+rVV10, the Raman strengths are rough, and in our test a gap of 1.2 eV gave ZnO the wrong strongest line. They grow fast as a gap narrows, so any error in the gap shows in them, and a laser of 2.33 eV that is near the real gap, or above it, gives other strengths, by resonance.", "Polar modes are given at their transverse frequencies, with only the Raman area that is scattered within about 15 cm⁻¹ of those. Their longitudinal and oblique waves scatter at other frequencies, up to 347 cm⁻¹, and are left out of the lines, the total and the shares."]}, "run_times": {"this_property": ["r²SCAN+rVV10 finite-difference Γ-point phonons with their ground state (7 atoms, 100 k-points): 89 s on 16 vCPUs (AMD EPYC).", "r²SCAN DFPT permittivity and Born charges with their ground state (7 atoms, 100 k-points, 294-point k-mesh for the density and further k-points of its own for the field's response): 67 s on 16 vCPUs (AMD EPYC).", "r²SCAN DFPT Raman tensors and χ⁽²⁾ with their ground state (7 atoms, 4×4×4 k-mesh, 384-point k-mesh for the density and further k-points of its own for the field's response): 10 min on 16 vCPUs (AMD EPYC).", "Together these used 3.5 vCPU-hours."]}}